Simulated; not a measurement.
{"film": "amorphous Y₂Si₂O₇", "guest": "Mn", "charge": "+2", "method": "Plane-wave PAW DFT in our DFT code, at Γ, in fixed periodic cells with one added atom of the guest. Many starts were proposed by a learned potential, and r²SCAN found every structure here, with a cutoff of 330 eV, coarse grids and a held total spin. Energies are single points at those structures, with a free spin and the program's search for lower electronic states, in r²SCAN, r²SCAN+rVV10 and PBEsol at 570 eV, and in HSE06 and DD-PBE0 at 510 eV. (The cutoffs are smooth, and the program's warnings quote their upper ends, 10% higher.) Another method may prefer another site, spin or path than r²SCAN's. DD-PBE0 is PBE0 with 1/ε∞ of exact exchange, here 0.32. A full shell with a wide gap was tested for a magnetic state only in r²SCAN. There is no spin–orbit coupling, and no thermal or zero-point term. A cell's highest filled and lowest empty Kohn–Sham levels are given where they lie at the guest, shifted for its images, which can put them outside the gap.", "cells": "The film is modelled by 5 periodic cells, with no surface, which were chosen from 8 for a low energy and a wide gap. They were quenched from the melt, with springs to keep hot anions from pairing: 5 by the learned potential NEP89, under 1 GPa, at a median of about 9 K/ps. The learned potential PET-MAD-S 1.6 then annealed each briefly and kept whichever of 210 or more local disturbances lowered it, and r²SCAN+rVV10 relaxed it to zero stress. This record uses 2 of them.", "check_against_measurements": "This film and charge haven't been checked. In the method's main check, which it missed, singly charged ions' barriers in SiO₂ and As₂Se₃ were about a quarter too low. Six looser comparisons were from 56% too low to 31% too high, and four disputed or doubtful measurements were missed by factors of 2 to 9.", "known_errors": "Cells' barriers scatter by a median 21% of their mean. A missed chain leaves a barrier too high, and a missed site too low. Searched twice as hard from another seed, 11 barriers under 2.8 eV moved by a mean of 7% (37% at worst). Higher ones are usually too high: 11 moved by a mean of 12% (39% at worst), mostly downwards. The RPA, at r²SCAN's structures, differed from 113 full shells' barriers by a mean of 4%, and VASP's r²SCAN from 14 barriers by 1%. In cells four times as large, 9 barriers at charge +1 moved by a mean of 1.4%, and 3 other saddles weren't found again. Real films have rarer and deeper traps, and other defects, than a few small cells do.", "film_alone": {"atoms_in_a_cell": {"O": 70, "Si": 20, "Y": 20}, "density_g_per_cm3": 4.04, "r²SCAN_permittivity_at_Γ_as_a_median_of_three_cells": {"static": 10.99, "optical": 3.09}, "gap_at_Γ_eV": {"r²SCAN": 4.9, "r²SCAN+rVV10": 4.79, "PBEsol": 4.26, "HSE06": 6.02, "DD-PBE0": 7.46}}, "definitions": "A cell's barrier is the highest top on the lowest chain of hops found that takes the guest from its lowest site to a site at least 10 Å away, and counts from the lowest site. The search, in r²SCAN, pulled the guest from the low sites in many directions, ran elastic bands between some of them, converged the saddles that mattered, and relaxed to both sides of each. The other methods were run only at the first site and r²SCAN's one or two highest tops, so they can miss their own highest. It's that atom's own barrier, with no field and no other defect. The charge is the whole cell's, and the barrier has no correction for its images. The film's strain energy is that of its atoms as they stand, with the guest taken away, over the untouched film. Its lasting change compares the last site with the first, each emptied and relaxed. Two of the film's atoms count as bonded up to 0.33 Å over their covalent radii's sum, unless both are Si, Ge, B or P and they share two or more N, O or C neighbours. A bond is listed as broken or made only if their distance also changes by over 0.5 Å, and a metal's contacts with metals, Si or Ge aren't listed.", "this_charge's_mean_energy_over_the_stablest_at_mid-gap_eV": {"r²SCAN": 0.0, "HSE06": 0.0}, "methods_spread_percent_of_r²SCAN's": 14, "methods_agree_on_the_cells'_order": true, "rates": {"about": "log₁₀ of the rate a second of such a move, from each method's mean barrier, with an assumed prefactor of 10¹³ a second, no field, and the film and the charge unchanged. An error of 0.2 eV is 1.5 powers of ten at 400 °C.", "100 °C": {"r²SCAN": -26.3, "r²SCAN+rVV10": -26.3, "PBEsol": -21.3, "HSE06": -26.4, "DD-PBE0": -26.8, "r²SCAN's_slowest_and_fastest_cells": [-29.5, -23.1]}, "400 °C": {"r²SCAN": -8.8, "r²SCAN+rVV10": -8.8, "PBEsol": -6.0, "HSE06": -8.9, "DD-PBE0": -9.1, "r²SCAN's_slowest_and_fastest_cells": [-10.6, -7.0]}}, "by_cell": {"cell 1": {"search": "33 paths that a learned potential proposed, 864 pulls (16 of them drawing together atoms of the film that had lost a bond) and 29 bands met 228 sites and 101 converged saddles, in 33,247 force calls, of which the last 7,457 gained little or nothing. It had gone on from a lower site that was found after it first ended.", "r²SCAN": {"lowest_site": {"film's_bonds_changed": {"broken": {"Y–O": 9, "Si–O": 1}, "made": {"Y–O": 6, "Si–O": 1}}, "neighbours_Å": "O 2.00, O 2.08, O 2.14, O 2.27, O 2.27", "guest's_Bader_charge_e": 1.48, "cell's_moment_μB": 5.0, "guest's_Hirshfeld_moment_μB": 4.49, "highest_filled_level": {"over_the_film's_valence_edge_eV": 1.24, "share_on_the_guest": 0.6}, "film's_strain_energy_eV": 2.69, "atoms_within_3.6_Å_of_the_guest_xyz": "O 1.94 0.31 -0.41; O -0.63 -0.90 1.77; O -0.40 0.47 -2.05; O -0.04 2.27 0.18; O 0.90 -2.07 -0.29; Si -1.59 2.65 -0.04; O -2.65 1.53 0.47; Y 2.14 2.45 -0.64; Y 2.27 -0.58 -2.41; Y 2.96 -1.44 0.68; O 2.52 0.14 2.26; Y -1.35 -2.96 0.94; Si -1.09 1.75 -2.75; Y -2.53 0.32 2.32; Si 0.54 -3.08 -1.51"}, "highest_top": {"distance_from_the_lowest_site_Å": 3.2, "film's_bonds_changed_since_then": {"broken": {"Y–O": 4, "Si–O": 1}, "made": {"Y–O": 8, "Si–O": 1}}, "neighbours_Å": "O 1.80, O 2.01, O 2.14, O 2.41", "guest's_Bader_charge_e": 1.44, "cell's_moment_μB": 5.0, "guest's_Hirshfeld_moment_μB": 4.43, "highest_filled_level": {"over_the_film's_valence_edge_eV": 0.89, "share_on_the_guest": 0.6}, "lowest_empty_level": {"over_the_film's_valence_edge_eV": 3.4, "share_on_the_guest": 0.62}, "film's_strain_energy_eV": 3.73, "atoms_within_3.6_Å_of_the_guest_xyz": "O 1.42 -0.74 0.82; O -1.89 0.57 -0.38; O 0.51 2.04 0.40; O -1.51 -1.86 -0.22; O 0.49 -0.76 -2.59; Si -2.70 -0.76 0.15; Y -1.09 0.97 -2.56; Y 2.80 0.91 1.01; Y -1.88 2.76 0.56; O 2.57 1.20 -1.87; Y 1.94 -2.75 0.94"}, "hops": [{"top_eV": 1.83, "neighbours_at_the_top_Å": "O 2.00, O 2.01, O 2.09, O 2.15", "next_site_eV": 1.39, "neighbours_there_Å": "O 2.11, O 2.11, O 2.19, O 2.21, O 2.21", "guest_moves_Å": 0.3, "film's_largest_move_Å": 1.5, "lesser_sites_passed": 1}, {"top_eV": 2.93, "neighbours_at_the_top_Å": "O 1.94, O 1.95, O 2.36, O 2.38, O 2.40, O 2.62", "next_site_eV": 2.17, "neighbours_there_Å": "O 1.90, O 2.00, O 2.15, O 2.17, O 2.33", "guest_moves_Å": 2.4, "film's_largest_move_Å": 2.7}, {"top_eV": 3.15, "neighbours_at_the_top_Å": "O 1.80, O 2.01, O 2.14, O 2.41", "next_site_eV": 1.17, "neighbours_there_Å": "O 2.05, O 2.14, O 2.19, O 2.25, O 2.33", "guest_moves_Å": 4.9, "film's_largest_move_Å": 1.6, "lesser_sites_passed": 3}, {"top_eV": 2.4, "neighbours_at_the_top_Å": "O 2.06, O 2.17, O 2.21, O 2.26, O 2.29", "next_site_eV": 1.43, "neighbours_there_Å": "O 2.06, O 2.11, O 2.20, O 2.22, O 2.43", "guest_moves_Å": 0.5, "film's_largest_move_Å": 1.3, "lesser_sites_passed": 2}, {"top_eV": 2.69, "top_is": "the highest point of a pull or a band, as no saddle converged", "neighbours_at_the_top_Å": "O 1.95, O 2.01, O 2.07", "next_site_eV": 2.32, "neighbours_there_Å": "O 2.09, O 2.09, O 2.20, O 2.21, O 2.33, O 2.42", "guest_moves_Å": 3.8, "film's_largest_move_Å": 2.7, "lesser_sites_passed": 6}, {"top_eV": 3.0, "neighbours_at_the_top_Å": "O 1.91, O 1.96, O 2.22, O 2.42, Y 2.90", "next_site_eV": 1.68, "neighbours_there_Å": "O 1.94, O 2.01, O 2.14, O 2.20", "guest_moves_Å": 4.9, "film's_largest_move_Å": 3.0, "lesser_sites_passed": 2}], "film's_bonds_changed_at_the_end": {"broken": {"Y–O": 25, "Si–O": 2}, "made": {"Y–O": 26, "Si–O": 2}}, "lasting_change_in_the_film_eV": 2.06}}, "cell 2": {"search": "6 paths that a learned potential proposed, 916 pulls (12 of them drawing together atoms of the film that had lost a bond) and 24 bands met 223 sites and 86 converged saddles, in 30,915 force calls, of which the last 4,008 gained little or nothing. It had gone on from a lower site that was found after it first ended.", "r²SCAN": {"lowest_site": {"film's_bonds_changed": {"broken": {"Y–O": 20, "Si–O": 1}, "made": {"Y–O": 20, "Si–O": 2}}, "neighbours_Å": "O 2.08, O 2.11, O 2.13, O 2.15, O 2.31", "guest's_Bader_charge_e": 1.54, "cell's_moment_μB": 5.0, "guest's_Hirshfeld_moment_μB": 4.54, "highest_filled_level": {"over_the_film's_valence_edge_eV": 0.87, "share_on_the_guest": 0.66}, "film's_strain_energy_eV": 1.81}, "highest_top": {"distance_from_the_lowest_site_Å": 2.9, "film's_bonds_changed_since_then": {"broken": {"Y–O": 10}, "made": {"Y–O": 8}}, "neighbours_Å": "O 1.92, O 1.94, O 1.98, O 2.53", "guest's_Bader_charge_e": 1.46, "cell's_moment_μB": 5.0, "guest's_Hirshfeld_moment_μB": 4.44, "highest_filled_level": {"over_the_film's_valence_edge_eV": 1.0, "share_on_the_guest": 0.61}, "lowest_empty_level": {"over_the_film's_valence_edge_eV": 3.4, "share_on_the_guest": 0.68}, "film's_strain_energy_eV": 2.39, "atoms_within_3.6_Å_of_the_guest_xyz": "O -0.39 -1.80 -0.57; O -0.01 1.80 0.74; O 1.73 -0.31 0.91; O -2.07 0.02 -1.45; Si -1.95 -1.53 -0.96; Si -1.52 1.90 1.32; O -0.35 -0.52 2.74; O -2.44 0.58 1.29; Y 2.38 1.71 0.30; O 0.28 2.05 -2.28; Si 2.46 -1.75 1.11; O -2.66 -1.97 0.49; Y -0.64 -2.68 2.09; O 0.37 -0.99 -3.30"}, "hops": [{"top_eV": 2.24, "top_is": "a site with next to no barrier beside it", "neighbours_at_the_top_Å": "O 2.01, O 2.02, O 2.08, O 2.29, O 2.30, O 2.40", "next_site_eV": 0.83, "neighbours_there_Å": "O 2.04, O 2.04, O 2.05, O 2.11, O 2.34", "guest_moves_Å": 0.3, "film's_largest_move_Å": 1.7, "lesser_sites_passed": 2}, {"top_eV": 2.56, "neighbours_at_the_top_Å": "O 1.89, O 1.94, O 1.95, O 2.27, O 2.58", "next_site_eV": 2.02, "neighbours_there_Å": "O 1.98, O 1.99, O 1.99, O 2.00, O 2.56", "guest_moves_Å": 2.5, "film's_largest_move_Å": 1.8}, {"neighbours_at_the_top_Å": "O 1.92, O 1.94, O 1.98, O 2.53", "next_site_eV": 1.73, "neighbours_there_Å": "O 2.10, O 2.12, O 2.13, O 2.14, O 2.44", "guest_moves_Å": 2.9, "film's_largest_move_Å": 1.5, "lesser_sites_passed": 3}, {"top_eV": 2.57, "neighbours_at_the_top_Å": "O 1.93, O 2.04, O 2.10, O 2.38", "next_site_eV": 0.89, "neighbours_there_Å": "O 2.01, O 2.13, O 2.13, O 2.16, O 2.53", "guest_moves_Å": 3.1, "film's_largest_move_Å": 1.6, "lesser_sites_passed": 1}, {"top_eV": 1.82, "neighbours_at_the_top_Å": "O 1.90, O 1.94, O 2.39, Y 3.37", "next_site_eV": 1.25, "neighbours_there_Å": "O 2.01, O 2.03, O 2.08, O 2.40, O 2.46", "guest_moves_Å": 3.8, "film's_largest_move_Å": 1.7, "lesser_sites_passed": 1}, {"top_eV": 2.5, "neighbours_at_the_top_Å": "O 2.02, O 2.08, O 2.13, O 2.18", "next_site_eV": 1.89, "neighbours_there_Å": "O 1.98, O 2.04, O 2.05, O 2.21, O 2.21", "guest_moves_Å": 6.2, "film's_largest_move_Å": 2.2, "lesser_sites_passed": 8}], "film's_bonds_changed_at_the_end": {"broken": {"Y–O": 16, "Si–O": 1}, "made": {"Y–O": 13}}, "lasting_change_in_the_film_eV": -0.09}}}, "doubts": ["Some of these results are doubtful; see the notes after them."], "notes_on_the_results": {"doubts": ["In cell 1 the guest leaves the film damaged, so a lower way probably exists, which may be a collective one."]}, "run_times": ["further relaxations at one charge, in r²SCAN at the searches' cutoff, in our DFT code, 2 runs (111 atoms): 100 to 119 s each on one H100.", "a stretch of the search for hops, in r²SCAN at the searches' cutoff, in our DFT code, 9 runs (111 atoms): 512 to 2,459 s each on one H100.", "searches for saddles and their ends with a learned potential, and not DFT, 6 runs (111 atoms): 160 to 390 s each on one shared H100.", "saddles from proposed paths, in r²SCAN at the searches' cutoff, in our DFT code, 3 runs (111 atoms): 163 to 369 s each on one H100.", "bands that could complete a lower chain, in r²SCAN at the searches' cutoff, in our DFT code, 4 runs (111 atoms): 43 to 67 s each on one H100.", "relaxations of the film with the guest taken out, in r²SCAN at the searches' cutoff, in our DFT code, 4 runs (110 atoms): 224 to 589 s each on 4 vCPUs (AMD EPYC 9755).", "single points in r²SCAN, with the search for lower states, in our DFT code, 10 runs (110 to 111 atoms): 103 to 799 s each on 8 vCPUs (AMD EPYC 9755).", "single points in r²SCAN, then r²SCAN+rVV10, then PBEsol, with the search for lower states, in our DFT code, 6 runs (111 atoms): 265 to 332 s each on 8 vCPUs (AMD EPYC 9755).", "single points in HSE06, then DD-PBE0, with the search for lower states, in our DFT code, 6 runs (111 atoms): 28 to 31 s each on one H100."]}